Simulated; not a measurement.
{"formula": "LaAuSe2", "space_group": "Pbcm", "property": "surface energy and band edges", "of": {"face": "(1 0 0)", "termination": "half a plane of Au, with Se at 0.78 Å beneath it as cut"}, "method": {"name": "r²SCAN+rVV10 on a slab, with HSE06 for the band edges that are marked so", "program": "dft", "known_error": "In our tests on ten faces, ionisation energies were on average 0.4 eV off in HSE06 and 0.8 in r²SCAN, and up to 1.1 and 1.7 too low (MgO), and seven faces' affinities 0.3 and 0.4 eV off on average, and up to 0.9 and 1.2; the surface energy is untested."}, "notes": ["The cut leaves half of one plane on each side, and a face that ends in a whole plane can have very different values.", "The slab is bare and stoichiometric. A learned potential (PET-OMat) chose its cut and starting positions, from which r²SCAN+rVV10 relaxed it, with its middle held. A reconstruction may have been missed.", "The values leave out spin–orbit coupling.", "The remaining notes are on the crystal's structure and ground state.", "The gap in r²SCAN+rVV10 is typically 20 to 30% too narrow, by our tests."], "values": {"surface_energy_J_per_m2": 0.67, "ionisation_energy_eV": 5.45, "electron_affinity_eV": 4.1, "ionisation_energy_hse06_eV": 5.66, "electron_affinity_hse06_eV": 3.83, "gap_at_face_eV": 1.35, "tensile_surface_stress_averaged_over_directions_N_per_m": 0.5, "outer_atoms_move_out_from_slab_middle_A": {"Au": -0.28}}, "structure": {"cell": {"a": 6.462, "b": 7.595, "c": 8.062}, "sites": [["La", "4d", 0.1686, 0.0393, 0.25], ["Au", "4c", 0.4946, 0.25, 0], ["Se", "4c", 0.9161, 0.25, 0], ["Se", "4d", 0.3746, 0.4167, 0.25]], "relaxed_in": "r²SCAN+rVV10", "starting_structure": "a calculated one from the Alexandria database", "slab": {"atoms": 48, "thickness_A": 19.4, "surface_cell": {"a": 7.6, "b": 8.06, "gamma": 90.0}}}, "ground_state": {"method": "r²SCAN+rVV10", "program": "dft", "energy_above_hull_meV_per_atom": 52, "magnetic_order": "none"}, "notes_on_the_results": {"notes": ["The cut breaks 6.5 Au–Se (2.72 Å) and 6.5 La–Se (3.10 Å) bonds per nm², besides 13.1 Au–Se (3.34 Å) contacts, for the two new faces together."]}, "run_times": {"this_property": ["The learned potential PET-OMat, first guess at the structure, which DFT may not use (16 atoms): 8 s on 4 vCPUs (Intel Xeon).", "The learned potential PET-OMat, screening and relaxations of candidate slabs, 3 runs (at most 128 atoms): from 39 s (1 face) to 7.7 min (12 faces) on 16 vCPUs (AMD EPYC), summing to 10 min.", "r²SCAN+rVV10 relaxation in a fixed cell, 8 runs (cell with vacuum): from 18 s (32 atoms, 6 k-points, 7 steps) to 93 s (80 atoms, 4 k-points, 7 steps) on 16 vCPUs (AMD EPYC), summing to 5.7 min.", "r²SCAN+rVV10 single point, 11 runs (cell with vacuum): from 11 s (32 atoms, 9 k-points) to 53 s (80 atoms, 9 k-points) on 16 vCPUs, summing to 4.4 min.", "r²SCAN+rVV10 single point, 4 runs: from 21 s (16 atoms, 45 k-points) to 37 s (16 atoms, 36 k-points) on 4 vCPUs (Intel Xeon), summing to 2.1 min.", "r²SCAN+rVV10 single point with band energies, 4 runs (cell with vacuum): from 34 s (48 atoms, 9 k-points, bands at 16 k-points) to 2.9 min (80 atoms, 9 k-points, bands at 14 k-points) on 16 vCPUs, summing to 7.6 min.", "r²SCAN+rVV10 single point with band energies, 2 runs (16 atoms, bands at 1 k-point): 18 s (54 k-points) and 31 s (24 k-points) on 4 vCPUs (Intel Xeon).", "HSE06 single point with band energies (16 atoms, 54 k-points, bands at 5 k-points): 42 s on 32 vCPUs (Intel Xeon).", "HSE06 single point, 4 runs (4 k-points, cell with vacuum): from 45 s (32 atoms) to 2.9 min (48 atoms) on 16 vCPUs, summing to 7.5 min.", "Together these used 10 vCPU-hours.", "These runs were for 4 cuts of its faces together."]}}